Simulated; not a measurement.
{"formula": "RbC8", "space_group": "Fddd", "property": "relaxed structure and ground state", "method": {"name": "AM05", "program": "VASP 6.6.1", "in_general": "The crystal is relaxed with density functional theory in VASP, a plane-wave PAW code, using AM05, a GGA functional, with spin. DFT starts from a learned potential's guess (PET-MAD or PET-OMat) where that lies near the starting structure, and from the starting structure too where the guess goes far. A few collinear magnetic orders are tried wherever a moment survives, and the relaxation keeps the starting symmetry unless such an order lowers it. All this is at 0 K, for perfectly ordered crystals, without zero-point energy, spin–orbit coupling, a Hubbard U or long-range dispersion forces. VASP gives the energies, forces and stresses, and our own optimiser moves the atoms and the cell, with the stress corrected for the finite cutoff."}, "structure": {"origin_choice": 2, "cell": {"a": 4.962, "b": 8.595, "c": 22.424}, "sites": [["Rb", "8a", 0.125, 0.125, 0.125], ["C", "32h", 0.125, 0.2917, 0], ["C", "32h", 0.125, 0.2917, 0.5009]], "relaxed_in": "AM05", "starting_structure": "a calculated one from the Alexandria database", "before_relaxation": {"space_group": "Fddd", "origin_choice": 2, "cell": {"a": 4.96, "b": 8.593, "c": 22.802}, "sites": [["Rb", "8a", 0.125, 0.125, 0.125], ["C", "32h", 0.125, 0.2916, 0], ["C", "32h", 0.1249, 0.2917, 0.501]]}}, "values": {"volume_Å3_per_atom": 13.28, "density_g_per_cm3": 2.52, "band_gap_eV": 0.0, "magnetic_order": "none"}, "notes_on_the_results": {"notes": ["Relaxed RbC₈: space group Fddd, 18 atoms in the primitive cell, 13.28 Å³ per atom, 2.52 g/cm³", "Neighbours: Rb has 12 C (8 at 3.15 and 4 at 3.17 Å). C1 has 3 C at 1.43 Å and 2 Rb at 3.15 Å. C2 has 3 C at 1.43 Å and 1 Rb at 3.17 Å.", "Elemental C couldn't be calculated in AM05, so there is no formation energy.", "Magnetism: no moments survive from a start with parallel spins.", "Band gap (AM05): none, so it is a metal. The density of states at the Fermi level, averaged over about 0.1 eV, is 0.22 per eV per atom."]}, "run_times": {"this_calculation": ["The learned potential PET-MAD, first guess at the structure, which DFT may not use (18 atoms): 13 s on 4 vCPUs (AMD EPYC).", "VASP, AM05 single point, 2 runs (18 atoms): 57 s (30 k-points, spin-polarised, light settings) and 72 s (225 k-points) on 32 vCPUs (AMD EPYC).", "The learned potential PET-OMat, finite-difference Hessian to precondition DFT's relaxation, 2 runs (18 atoms): 11 s each on 4 vCPUs (AMD EPYC).", "VASP, AM05 relaxation, 2 runs (18 atoms, 4 steps): 2.0 min (96 k-points) and 2.7 min (225 k-points) on 32 vCPUs (AMD EPYC).", "VASP, AM05 single point with band energies (18 atoms, 225 k-points, bands at 110 k-points): 3.1 min on 32 vCPUs (AMD EPYC).", "Together these used 5.3 vCPU-hours."]}}